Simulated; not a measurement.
{"formula": "Dy2AuAl6Si4", "space_group": "R-3m", "property": "surface energy and work function", "of": {"face": "(1 0 -1 1)", "termination": "Dy, with Al at 0.42 Å beneath it as cut"}, "method": {"name": "r²SCAN on a slab", "program": "our DFT code", "known_error": "In our r²SCAN tests, work functions were 0.2 eV too low on average and up to 0.7 (37 faces of 16 crystals), and five elements' mean surface energies within 21% of measurement; compounds' are untested."}, "notes": ["The surface stress is rough: in our test on one face of a metal, it went from 0.8 to 1.9 N/m with the mesh and the thickness.", "The slab is bare and stoichiometric. A learned potential (PET-OMat) chose its cut and starting positions, from which r²SCAN relaxed it. A reconstruction may have been missed, and no other thickness was tried.", "The values leave out spin–orbit coupling.", "The remaining notes are on the crystal's structure and ground state.", "Dy is calculated as trivalent, with its 4f electrons held in the core, so their moment and levels are left out. Its PAW file is pslibrary's, regenerated with an added f projector that was set by agreement with VASP.", "The ground state's values with spin–orbit coupling are our DFT code's without it, plus the changes that VASP finds in r²SCAN, since our DFT code can't add it with our PAW files that hold 4f electrons in the core."], "values": {"surface_energy_J_per_m2": 1.24, "work_function_eV": 3.72, "tensile_surface_stress_averaged_over_directions_N_per_m": 0.5, "outer_atoms_move_out_from_slab_middle_A": {"Dy": -0.34}}, "structure": {"cell": {"a": 4.179, "c": 50.357}, "sites": [["Dy", "6c", 0, 0, 0.4343], ["Au", "3a", 0, 0, 0], ["Al", "6c", 0, 0, 0.0516], ["Al", "6c", 0, 0, 0.1852], ["Al", "6c", 0, 0, 0.317], ["Si", "6c", 0, 0, 0.1352], ["Si", "6c", 0, 0, 0.2661]], "relaxed_in": "r²SCAN", "starting_structure": "a measured one from the Crystallography Open Database", "slab": {"atoms": 39, "thickness_A": 10.8, "surface_cell": {"a": 4.18, "b": 16.96, "gamma": 97.1}}}, "ground_state": {"method": "r²SCAN", "program": "our DFT code", "energy_above_hull_meV_per_atom": 0, "magnetic_order_without_4f_moments": "none"}, "notes_on_the_results": {"notes": ["The cut breaks 8.5 Dy–Al (3.38 to 3.47 Å), 8.5 Dy–Si (2.95 to 2.96 Å), 5.7 Al–Si (2.50 to 2.54 Å), 2.8 Al–Al (2.92 Å) and 2.8 Au–Al (2.55 Å) bonds per nm², besides 4.3 Al–Al (3.00 to 3.05 Å) contacts, for the two new faces together."]}, "run_times": {"this_property": ["The learned potential PET-OMat, first guess at the structure, which DFT may not use (13 atoms): 8 s on 4 vCPUs (Intel Xeon).", "The learned potential PET-OMat, screening and relaxations of candidate slabs, 5 runs: from 24 s (at most 112 atoms, 1 face) to 5.5 min (at most 112 atoms, 13 faces) on 16 vCPUs, summing to 11 min.", "Our DFT code, r²SCAN relaxation in a fixed cell, 3 runs (cell with vacuum): from 10 s (13 atoms, 81 k-points, 5 steps) to 64 s (39 atoms, 27 k-points, 8 steps) on 16 vCPUs (AMD EPYC), summing to 2.0 min.", "Our DFT code, r²SCAN single point (13 atoms, 169 k-points, cell with vacuum): 19 s on 4 vCPUs (AMD EPYC).", "Our DFT code, r²SCAN single point, 5 runs: from 14 s (13 atoms, 676 k-points) to 52 s (39 atoms, 52 k-points, cell with vacuum) on 16 vCPUs (AMD EPYC), summing to 2.8 min.", "Together these used 4.2 vCPU-hours.", "These runs were for 3 cuts of its faces together."]}}